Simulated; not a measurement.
{"formula": "Ca3Ag7Ge4", "space_group": "Imm2", "property": "electric field gradients and quadrupole couplings", "method": {"name": "r²SCAN", "program": "dft", "known_error": "In our tests on 74 crystals, 83 quadrupole couplings of various elements lay typically 10% from the measured ones, and within 25% four times in five, though small ones can be far off."}, "notes": ["The gradients are for atoms at rest. Vzz is the tensor's principal value of largest size. A coupling is the size of eQVzz/h, for the isotope's tabulated quadrupole moment Q (Stone, IAEA, INDC(NDS)-0833, 2021). A site's number counts its element's sites in the structure's order."], "values": {"sites": {"Ca1": {"Vzz_1e21_V_per_m2": 1.59, "asymmetry": 0.39, "Vzz_axis": "along a", "isotope": "43Ca", "quadrupole_coupling_size_MHz": 1.57, "highest_NQR_line_MHz": 0.331}, "Ca2": {"Vzz_1e21_V_per_m2": -0.82, "asymmetry": 0.55, "Vzz_axis": "along b", "isotope": "43Ca", "quadrupole_coupling_size_MHz": 0.81, "highest_NQR_line_MHz": 0.168}, "Ag1": {"Vzz_1e21_V_per_m2": -2.93, "asymmetry": 0.06}, "Ag2": {"Vzz_1e21_V_per_m2": 2.65, "asymmetry": 0.74}, "Ag3": {"Vzz_1e21_V_per_m2": 4.83, "asymmetry": 0.65}, "Ag4": {"Vzz_1e21_V_per_m2": 13.2, "asymmetry": 0.33}, "Ag5": {"Vzz_1e21_V_per_m2": 12.5, "asymmetry": 0.09}, "Ge1": {"Vzz_1e21_V_per_m2": -6.27, "asymmetry": 0.69, "isotope": "73Ge", "quadrupole_coupling_size_MHz": 29.7, "highest_NQR_line_MHz": 4.76}, "Ge2": {"Vzz_1e21_V_per_m2": 4.35, "asymmetry": 0.62, "isotope": "73Ge", "quadrupole_coupling_size_MHz": 20.6, "highest_NQR_line_MHz": 3.33}}}, "structure": {"cell": {"a": 4.542, "b": 13.145, "c": 9.485}, "sites": [["Ca", "2a", 0, 0, 0], ["Ca", "4d", 0, 0.2981, 0.0142], ["Ag", "2a", 0, 0, 0.5224], ["Ag", "2b", 0, 0.5, 0.1924], ["Ag", "2b", 0, 0.5, 0.8336], ["Ag", "4d", 0, 0.1242, 0.279], ["Ag", "4d", 0, 0.3399, 0.3795], ["Ge", "4d", 0, 0.1437, 0.7338], ["Ge", "4d", 0, 0.3317, 0.6548]], "relaxed_in": "r²SCAN", "starting_structure": "a guess, made by putting other elements into another crystal's structure, and relaxing or resizing it with learned potentials"}, "ground_state": {"method": "r²SCAN", "program": "dft", "energy_above_hull_meV_per_atom": 44, "magnetic_order": "none"}, "notes_on_the_results": {"notes": ["At Ag1, Ag2, Ag3, Ag4, Ag5, Ge1 and Ge2, a coarser mesh of k-points may change the gradient by up to a quarter, or by 0.04 × 10²¹ V/m² where it is small."]}, "run_times": {"this_property": ["r²SCAN single point with electric field gradients, 2 runs (14 atoms): 41 s (324 k-points) and 45 s (675 k-points) on 16 vCPUs (Intel Xeon)."]}}